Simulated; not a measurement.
{"formula": "C12H12CdCl2N2O2", "space_group": "P-1", "property": "lattice thermal conductivity", "of": {"temperature_K": 300}, "method": {"name": "the phonons' Boltzmann equation with three-phonon, four-phonon and isotope scattering, and wave-like tunnelling between branches, on forces from r²SCAN+rVV10", "program": "The DFT code, phono3py 4.13 and FourPhonon 1.3, with our own scripts for the force constants", "known_error": "In our tests near 300 K, some in PBEsol, crystals that were too anharmonic for this method or had imaginary modes came out at 0.3 to 4 times the measured value."}, "notes": ["Wavevectors q are in the reciprocal axes of the conventional cell.", "The remaining notes are on the crystal's structure and ground state.", "The gap in r²SCAN+rVV10 is typically 20 to 30% too narrow, by our tests."], "caution": "Some of these results are doubtful; see the notes after them.", "structure": {"cell": {"a": 3.853, "b": 7.893, "c": 9.94, "alpha": 84.09, "beta": 82.65, "gamma": 83.68}, "sites": [["N", "2i", 0.0152, 0.2154, 0.8044], ["H", "2i", 0.0288, 0.6018, 0.0533], ["H", "2i", 0.0793, 0.9075, 0.6972], ["H", "2i", 0.1955, 0.5969, 0.766], ["H", "2i", 0.184, 0.41, 0.3173], ["H", "2i", 0.4068, 0.6062, 0.1332], ["H", "2i", 0.3437, 0.7023, 0.5309], ["Cd", "1a", 0, 0, 0], ["C", "2i", 0.0201, 0.5129, 0.7345], ["C", "2i", 0.1206, 0.6152, 0.1507], ["C", "2i", 0.1922, 0.2409, 0.6866], ["C", "2i", 0.2687, 0.9464, 0.6127], ["C", "2i", 0.3564, 0.1147, 0.5943], ["C", "2i", 0.4128, 0.8327, 0.519], ["O", "2i", 0.2223, 0.4048, 0.6365], ["Cl", "2i", 0.4186, 0.178, 0.1001]], "relaxed_in": "r²SCAN+rVV10", "starting_structure": "a measured one from the Crystallography Open Database"}, "values": {"conductivity_W_per_m_K": null}, "ground_state": {"method": "r²SCAN+rVV10", "program": "dft", "energy_above_hull_meV_per_atom": 215, "magnetic_order": "none"}, "notes_on_the_results": {"notes": ["The conductivity isn't settled, since the calculation gives its phonons a mean width of 22.4% of their frequencies, counting none as over 100%, which is too wide for the method, whose limit is 8%. That width may be the method's error, since the crystal has stiff bonds, with phonons up to 3201 cm⁻¹, and where such bonds swing, as in a molecular ion, this method can overstate four-phonon scattering. Without four-phonon scattering, whose calculated rates are unsure once they are so high, the mean width would be 2.7%. The fitted force constants give no imaginary phonon.", "Much of the heat would pass by tunnelling between modes, which this method overestimates in a crystal of weakly bound layers, chains or molecules. The solution itself came to 1.70 W/(m K), as a mean over directions. That and the figures below may be far off, and count as no values. In our tests, crystals that were too anharmonic mostly came out at 0.4 to 0.9 times their measured conductivities, but CuI at 4 times. The force constants were fitted to the forces in 142 randomly displaced supercells, with Born charges found by perturbation theory with r²SCAN.", "By direction, the solution came to 1.86 W/(m K) along a, 1.60 along b and 1.65 along c, and its principal values are 1.37, 1.76 and 1.98. The lowest lies 42° from the normal to a and c. The lowest isn't settled, since much of it is tunnelling between modes, which this method overestimates across weakly bound layers or chains.", "The heat capacity is 1.68 MJ/(m³ K). In displacements as large as classical thermal motion's, the cubic forces are 11% of the harmonic ones. The strongest bonds set that figure, which says little of a loosely held atom. Over all the modes, most of which carry little heat, the phonons' widths are on average 22.4% of their frequencies, and would be 2.7% without four-phonon scattering. Four-phonon collisions make 32% of the scattering of those that carry the heat.", "Half of the heat is carried by phonons below 37 cm⁻¹, and nine tenths below 74, in a spectrum that reaches 3201 and whose widest gap runs from 1650 to 3053. Half is carried by free paths of over 13 nm, in modes that hold 0.50% of the heat capacity. Half is carried by phonons that are faster than 2.7 km/s, and half by those that live longer than 4.4 ps. These medians follow whichever modes still carry the heat, so more scattering can raise them.", "By frequency, in steps of 20 cm⁻¹ from zero, the shares of the heat are 9, 50, 25, 8, 2 and 2%, with 4% above 120. By branch, counted from the lowest at each wavevector, the first 6 carry 28, 33, 25, 2, 1 and 4%, and the other 87 together 7%.", "These are the 8 modes with the largest shares of the heat on this mesh of 165 wavevectors, each with its number of equivalent wavevectors, its frequency, speed and lifetime, and their joint share: branch 1 at q = (1/11, 0, 0), ×2, 19 cm⁻¹, 3.1 km/s, 19 ps, 7.2%; branch 3 at q = (0, 1/5, 0), ×2, 37 cm⁻¹, 4.7 km/s, 6.9 ps, 6.9%; branch 2 at q = (1/11, 0, 1/3), ×2, 32 cm⁻¹, 4.0 km/s, 7.7 ps, 6.5%; branch 3 at q = (1/11, 0, 0), ×2, 32 cm⁻¹, 4.0 km/s, 9.6 ps, 6.0%; branch 3 at q = (1/11, 1/5, 0), ×2, 44 cm⁻¹, 3.7 km/s, 7.5 ps, 4.1%; branch 2 at q = (0, 1/5, 0), ×2, 29 cm⁻¹, 3.6 km/s, 6.8 ps, 4.0%; branch 2 at q = (0, 0, 1/3), ×2, 38 cm⁻¹, 3.0 km/s, 4.4 ps, 2.6%; branch 2 at q = (1/11, 0, 0), ×2, 22 cm⁻¹, 2.8 km/s, 7.3 ps, 2.3%. The modes nearest Γ also stand for the longer waves that the mesh misses, so their shares, and those of the lowest frequencies, depend on the mesh. The four-phonon rates are sampled at random, so the lifetime and share of a mode that is scattered mostly that way can be far off.", "It would be 31% higher without four-phonon scattering, the same with one isotope of each element, and the same by relaxation times. Tunnelling between modes gives 64% of it, or 1.1 W/(m K), which is left out of the shares of the heat above. Our own correction for the longest sound waves, which phono3py's mesh samples poorly, gives 8% of the conductivity. In grains of 100 nm, whose walls scatter every phonon, it is 1.60 W/(m K), or 94% as much. That includes 1.1 W/(m K) of tunnelling, which was calculated again with the walls' scattering added to the modes' widths. Of the heat in those grains, tunnelling aside, half is carried below 38 cm⁻¹ and nine tenths below 80, and the lowest three branches carry 84%. Tunnelling isn't calculated again for the mean values without four-phonon scattering and with one isotope of each element, but is held at 1.1 W/(m K).", "By the fitted force constants, the lowest optical mode at Γ is 60 cm⁻¹, moving the atoms mostly along a, with 36% of its kinetic energy on Cd, 29% on O, 22% on C and 10% on Cl; and the lowest mode of the waves that double the cell, at q = (0, 1/2, 0), is 29 cm⁻¹, moving the atoms mostly along a, with 41% of its kinetic energy on Cd, 26% on C and 21% on Cl. Under 40 cm⁻¹ the fit can be off by tens of cm⁻¹, and can hide a weak instability. A mode can be low because its atoms are heavy, so these shares needn't show which atom is held most loosely.", "At 300 K its phonons are strongly damped. Heat then also shifts their frequencies, which is left out, and can change the value by a third or more. The widths and the four-phonon share may be too high, and the conductivity too low, since the crystal has stiff bonds, with phonons up to 3201 cm⁻¹, and where such bonds swing, as in a molecular ion, this method can overstate four-phonon scattering. Hydrogen's zero-point motion is large, and its effect on the force constants is left out. In our test, r²SCAN gave LiH 1.5 times its measured conductivity, and NaH 3 times a pressed pellet's.", "A separate calculation of its harmonic spectrum, by frozen waves, found no imaginary mode at its own wavevectors."]}, "run_times": {"this_property": ["Drawing of randomly displaced supercells: 7 s on 4 vCPUs (AMD EPYC).", "r²SCAN+rVV10 single point, 146 runs: from 6 s (93 atoms, 2×2×2 k-mesh) to 40 s (155 atoms, 4 k-points) on 16 vCPUs, summing to 25 min.", "r²SCAN DFPT permittivity and Born charges with their ground state (31 atoms, 36 k-points, further k-points of its own for the field's response): 38 s on 16 vCPUs (Intel Xeon).", "phono3py and FourPhonon, phonon Boltzmann transport with three-phonon scattering and randomly sampled four-phonon processes, after a fit of force constants to given forces (31 atoms, 165 three-phonon q-points): 25 min on 32 vCPUs (AMD EPYC).", "Together these used 20 vCPU-hours."]}}